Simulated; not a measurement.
{"formula": "Bi2O2(C4O4)", "space_group": "C2/m", "property": "band gap", "method": {"name": "HSE06, without phonons or spin–orbit coupling, but for the values that name the coupling", "program": "dft", "known_error": "In our tests on 150 semiconductors to which it gave 1 to 4 eV, HSE06 missed the measured gap by 0.3 eV on average, and was up to about 1 eV too narrow in ionic ones."}, "notes": ["HSE06's band edges were sought on its k-mesh, at points where the ground state's bands lie at or near their edges, and where its own levels pointed to a narrower gap. So a place that symmetry doesn't fix is usually taken from those bands, and is only rough.", "The change that spin–orbit coupling makes to the gap is from HSE06 made self-consistent with it.", "Coordinates of k are in the reciprocal axes of the conventional cell."], "structure": {"cell": {"a": 9.633, "b": 7.889, "c": 4.296, "beta": 95.44}, "sites": [["Bi", "4i", 0.1463, 0, 0.2928], ["C", "8j", 0.0569, 0.4071, 0.1263], ["O", "4i", 0.0743, 0, 0.766], ["O", "8j", 0.1317, 0.305, 0.2896]], "relaxed_in": "r²SCAN+rVV10", "starting_structure": "a calculated one from the Open Quantum Materials Database"}, "values": {"band_gap_eV": 3.4, "gap_type": "indirect", "valence_top_at": "near k = (0.22, 0, 0.41)", "conduction_bottom_at": "zone-boundary point k = (1, 0, 0)", "least_direct_gap_eV": 3.76, "least_direct_gap_at": "zone-boundary point k = (1, 0, 0)", "band_gap_with_spin_orbit_eV": 3.35, "least_direct_gap_with_spin_orbit_eV": 3.65}, "ground_state": {"method": "r²SCAN+rVV10", "program": "dft", "energy_above_hull_meV_per_atom": 274, "band_gap_eV": 2.43, "band_gap_with_spin_orbit_eV": 2.4, "magnetic_order": "none"}, "run_times": {"this_property": ["HSE06 single point with band energies, 2 runs (12 atoms, bands at 2 k-points): 30 s (36 k-points) and 41 s (75 k-points) on 16 vCPUs.", "HSE06+SOC single point with band energies (12 atoms, 36 k-points, bands at 2 k-points): 2.0 min on 16 vCPUs (AMD EPYC).", "Together these used 51 vCPU-minutes."]}}